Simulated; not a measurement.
{"formula": "Sb2AsS2", "space_group": "C2/m", "property": "point defect", "of": {"defect": "F on S's site", "site": ["S", "4i", 0.3996, 0, 0.0747]}, "method": {"name": "HSE06 supercell at one k-point, with the atoms held where r²SCAN+rVV10 left them after a search in PBEsol, and corrected for its size", "program": "VASP 6.6.1, with our DFT code for the band gap and the permittivities, and pydefect 0.10.1 for the correction", "known_error": "Twenty donors' levels were 0.13 eV from measured ones on average, but the eight deeper than 0.1 eV were 0.3 off and the worst 1.2."}, "notes": ["A DX centre isn't ruled out, since the search has missed that deep state of charge −1 in other such donors. Only the nearest neighbours are listed, so longer bonds may be left out.", "A shallow level's depth isn't the hybrid's own, since the model takes its mass and permittivity from the study in r²SCAN."], "caution": "Some of these results are doubtful; see the notes after them.", "structure": {"cell": {"a": 10.886, "b": 3.95, "c": 12.747, "beta": 116.44}, "sites": [["Sb", "4i", 0.0499, 0, 0.3301], ["Sb", "4i", 0.1909, 0, 0.1011], ["As", "4i", 0.3949, 0, 0.5117], ["S", "4i", 0.2037, 0, 0.7369], ["S", "4i", 0.3996, 0, 0.0747]], "relaxed_in": "r²SCAN+rVV10", "starting_structure": "a measured one from the Crystallography Open Database"}, "values": {"host_band_gap_eV": 0.64, "stable_charges": [1, 0], "further_charges_may_be_stable": true, "transition_levels": [{"charges": "+1/0", "above_valence_band_eV": 0.64, "below_conduction_band_eV": 0.0, "kind": "shallow donor"}]}, "ground_state": {"method": "r²SCAN+rVV10", "program": "our DFT code", "energy_above_hull_meV_per_atom": 0, "magnetic_order": "none"}, "notes_on_the_results": {"notes": ["Charges from +1 to −1 were calculated, in a supercell of 50 atoms whose images lie 10.9 Å apart. There, at one mean-value k-point, away from Γ, VASP relaxed ten defect structures with PBEsol, and then, with r²SCAN+rVV10, the best at each charge that the defect held. A relaxation stops, often at its first step in the second functional, once it is predicted to gain under 4 meV more in the first or 8 meV in the second, and that gain is counted. One that runs out of steps may have up to 50 meV left. The size correction (after Kumagai and Oba) uses a static permittivity of 15 to over 200 by axis. Of two sites it is on the one that is lowest at a charge of +1, by 0.20 eV in PBEsol. Its other charges were started only there, and on another site its levels may differ.", "VASP then ran HSE06 on four of the defect's structures and on the perfect cell, with the atoms held. Those are the states that were stable in r²SCAN or might become so, and the hybrid hasn't tested any other charge. The valence-band top is the perfect cell's highest level, moved by r²SCAN's step from its k-point to the true top, and the gap of 0.6 eV is HSE06's by our DFT code. These values leave out spin–orbit coupling, which narrows the ground state's gap by 0.03 eV.", "As the Fermi level rises through the gap, the defect's charge goes from +1 to 0. (+1/0) is shallow: no deeper state of its electron was found, and a hydrogen-like model with a calculated band mass of 0.22 free-electron masses binds it by under 0.01 eV. No negative state was found to be stable in the gap (though the crossing (+1/−1) lies only 0.08 eV inside the conduction band).", "Counting from the valence-band top, the study from r²SCAN+rVV10's energies, in the same gap, has (+1/0) shallow, under 0.01 eV from the conduction-band bottom by a hydrogen-like model.", "At a charge of +1, it has 1 Sb at 1.99 Å, where S had 3 Sb at 2.44 to 2.82 Å, and lies 0.5 Å off the site.", "These further numbers aren't settled. Another state at a charge of 0 isn't counted, since some of the charge is in a band. If it is counted, then by HSE06's own states, at +1, 0 and −1, (+1/0) lies 0.40 eV inside the conduction band. The energy of so spread an electron depends on the cell. At its one k-point, the perfect crystal's lowest empty level lies 0.58 eV above the conduction-band bottom, and the electron gains up to 0.11 eV by exchange with itself.", "The remaining notes are on the crystal's structure and ground state.", "In r²SCAN+rVV10, a gap as narrow as this crystal's is often half the real one, or less."]}, "run_times": {"this_property": ["Our DFT code, r²SCAN single point, 2 runs (10 atoms): 4 s (36 k-points) and 11 s (180 k-points) on 4 vCPUs (AMD EPYC).", "Our DFT code, r²SCAN single point with band energies (10 atoms, 120 k-points, bands at 169 k-points): 8 s on 16 vCPUs (AMD EPYC).", "Our DFT code, r²SCAN single point with band energies, 4 runs (10 atoms): from 10 s (120 k-points, bands at 10 k-points) to 22 s (108 k-points, bands at 4 k-points) on 4 vCPUs, summing to 54 s.", "Our DFT code, HSE06 single point with band energies (10 atoms, 100 k-points, bands at 3 k-points): 41 min on 16 vCPUs (AMD EPYC).", "Our DFT code, r²SCAN DFPT Γ-point phonons, permittivity and Born charges with their ground state (10 atoms, 180 k-points, 288-point k-mesh for the field's response in a reduced basis): 28 min on 16 vCPUs (AMD EPYC).", "Our DFT code, r²SCAN DFPT Γ-point phonons with their ground state (10 atoms, 735 k-points): 35 min on 16 vCPUs (AMD EPYC).", "pydefect, finite-size charge corrections, 11 runs: 2 to 4 s each on 4 vCPUs (Intel Xeon), summing to 26 s.", "Its runs, timed or not, include those on the perfect crystal, and the semilocal search for the defect's structures."]}}